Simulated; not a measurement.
{"property": "core-level binding energies and their shifts (XPS)", "surface": "dried amorphous SiO₂, with strained, exposed Si and 1.4 free OH per nm²", "species": "What this step leaves on the surface.", "step": "First ligand exchange, on dried amorphous SiO₂, with strained, exposed Si and 1.4 free OH per nm²: AlMe₃ monomer binds at O–H and loses Me as CH₄", "equation": "O–H* + AlMe₃ → O–AlMe₂* + CH₄", "notation": "A star marks what is bound to the surface. Me is methyl. AlMe₃ arrives as a monomer. Such compounds can form dimers or chains, and the energies leave out what it takes to part those.", "molecules": ["AlMe₃, trimethylaluminium (TMA)", "CH₄, methane"], "structure_from": "r²SCAN+rVV10 in our DFT code relaxed it, after a search with a learned potential. In that functional the step's energy is -2.33 eV, where a negative one is downhill. That doesn't show that the step occurs, and the product may have lower forms.", "series": ["Core levels after a step on several surfaces: AlMe₃ monomer binds at X–H and loses Me as CH₄, changing the surface", "Core levels after a step on dried amorphous SiO₂, with strained, exposed Si and 1.4 free OH per nm²: MMe₃ binds at O–H and loses Me as CH₄, changing the central atom M"], "slab": "The slab was cut from a glass that the learned potential PET-MAD-S 1.6 quenched from the melt, and that r²SCAN+rVV10 relaxed to zero stress. Its lower part is held, and the cut bonds there are capped with H or OH. That potential chose which silanols to condense, and annealed the top, and r²SCAN+rVV10 then chose among several forms. Here its cell has 58 O, 29 Si, 13 H, Al and 2 C in all, on 1.45 nm², which makes 0.69 of the added species per nm². This is one patch of 1.5 nm² of one glass, whose sites differ from each other and from other patches'. It has strained small rings, and hollows about 5 Å deep. Its two silanols are a vicinal pair, with no hydrogen bond. One top Si is strongly flattened, and may be unusually reactive. The clean face is metastable, as a rearranged form of a slab of 95 atoms lies about 2.4 eV lower in r²SCAN+rVV10.", "definition": "A binding energy is the energy that takes one electron out of that atom's core shell, with the other electrons relaxed and the nuclei held, as in the main line of an X-ray photoelectron spectrum (XPS). It counts from the clean face's vacuum level, with the substrate's own lines held where they are on the clean face, as spectra are aligned in practice. A measured spectrum counts from the sample's Fermi level, and so lies several eV lower, so it's the distances between the lines here, the substrate's included, that compare with one. A shift is this line less the other, so that a positive one is a higher binding energy. Its initial-state part is the change in the depth of the shell's Kohn–Sham level without a hole, and its final-state part is the rest, which is negative where the hole is better screened. Satellites, multiplets and vibrations are left out.", "method": "Plane-wave PAW DFT in VASP 6.6.1, in r²SCAN, HSE06 and PBEsol, all on that one structure, with a cutoff of 450 eV, real-space projectors, Gaussian smearing of 0.05 eV, the Γ point, and the Coulomb kernel cut off across the vacuum. The PAW files are O, Si_GW, H, Al_GW and C. Each energy is the difference of two self-consistent total energies, with and without the hole (ΔSCF). The hole is spherical and has no spin, and the rest of the core is frozen. The runs have no spin. The electron leaves the slab. Our own classical correction turns the thin slab, with a hole in every cell, into a thick solid with one hole. It treats the hole as a charge in a layered dielectric (after Komsa and Pasquarello, Phys. Rev. Lett. 110, 095505, 2013), whose permittivity is the slab's own answer to a field in r²SCAN. With a hole the bands' fillings are held, with few or no empty bands, so VASP's warnings of too few bands and of their order are expected. The energy is minimised until a step gains under 3 meV, or for at most 16 steps (twice, if those still gain over 30), in PBEsol from the ground state's orbitals, and then in each other functional from the last one's. That aims at the state which grows out of the ground state, though where the hole pulls an empty level down, electrons can drift into it. Charges are Bader's, from critic2, and count the hole's own. They're only a rough guide to a shift, since a hole makes its atom's basin swell, and the border between two atoms of one element moves easily. So a species' gain of Bader electrons overstates what the hole draws from the slab, most of all where its atom is bonded to the surface. A bond here is a distance within about 0.4 Å of the sum of two covalent radii. For H that is 0.3 Å, so a line's fragment may be named without an H that bridges to the surface.", "scale": "The calculation gives only differences, so each functional is made to match one measured line of each element, which no shift depends on: Al 2p3/2 at 72.7 eV from the Fermi level in aluminium (as given by Preobrajenski et al., 2021), with HSE06 made to match r²SCAN on AlCl3 gas instead; C 1s at 290.84 eV in CH4 gas (as given by Wang and Chong, 2025); O 1s at 539.9 eV in H2O gas (as given by Ozaki et al., 2016); Si 2p3/2 at 107.1 eV in SiH4 gas (our estimate from the 107.3 eV that Ozaki et al., 2016 give for Si 2p, which we take for the doublet's centre). ", "known_errors": "Our lab check was on OH, water and small molecules on oxides, half of them on TiO₂. r²SCAN missed 14 measured shifts between two lines of one element in one sample by 0.30 eV on average, or 11% of their mean size (HSE06 by 0.31 eV and PBEsol by 0.29 eV), and by 1.1 at most, and had the right sign in 14 of the 14 of 0.2 eV or more. It missed 4 distances between lines of unlike elements by 0.34 eV on average, or 0.16% (HSE06 by 0.26 eV and PBEsol by 0.53 eV), and by 0.5 at most. That met our own marks. It had no case like this one, with such a species on this sort of substrate, so these values' errors may be larger. The scale of Al is set in a metallic crystal, and carries over to other materials less well. On such scales r²SCAN's binding energies of gases were off from measurements by -0.1 to +0.1 eV for Sn, -1.2 to -0.3 eV for Ti, -1.1 to -0.3 eV for Cr, +0.3 to +0.4 eV for Fe and +0.2 to +0.9 eV for Co (at most 0.3%), and no other element was tested. A distance between such a line and another element's has that error too, and shifts between like compounds should be surer. On the molecules by which we chose the PAW files, r²SCAN's shifts differed on average from those of all-electron PySCF, whose whole core relaxes, by 0.15 eV for Al (6%; 6 molecules; 0.09 eV in the final-state part alone), 0.05 eV for C (1%; 10 molecules; 0.03 eV in the final-state part alone), 0.03 eV for O (2%; 8 molecules; 0.05 eV in the final-state part alone) and 0.18 eV for Si (7%; 6 molecules; 0.11 eV in the final-state part alone). In tests on a few insulators and semiconductors, a line moved by 0.03 eV on average and 0.16 at most with the holes twice as far apart, at the same coverage (21 holes, in PBEsol); by 0.03 eV on average and 0.10 at most with a thicker slab (9 holes, in PBEsol); by 0.01 eV on average and 0.08 at most with a finer k-mesh (15 holes, in PBEsol); by 0.03 eV on average and 0.13 at most with a cutoff of 600 eV and exact projectors (9 holes, in r²SCAN). Between our thin slabs of one compound, the distance of the substrate's own lines from each other varies by up to about 0.4 eV (0.7 in SrTiO₃). No shift of a surface species from a free molecule was checked against measurements, and such a one also has the error of the face's vacuum level. The lines are for this coverage, and include the field of the species in the other cells. In three PBEsol tests outside metals, a quarter of the coverage moved a line by 0.14 to 0.37 eV, or 14 to 27% of the species' change to the vacuum level. A line also depends on its structure: bonds 0.02 Å shorter moved one molecule's Hf 4f by 0.22 eV.", "substrate": {"about": "Its own lines are of a hole on one atom near the clean slab's middle, which is only 5 Å under its outermost atoms, moved by their initial-state shifts to the mean of that element's atoms there.", "binding_energy_eV": {"Si 2p3/2": {"r²SCAN": 108.81, "HSE06": 108.85, "PBEsol": 108.57}, "O 1s": {"r²SCAN": 538.17, "HSE06": 538.16, "PBEsol": 538.18}}, "standard_deviation_of_those_atoms'_levels_in_r²SCAN_eV": {"Si": 0.18, "O": 0.16}, "electronic_permittivity_in_the_slab's_middle_in_r²SCAN": 2.3, "change_of_the_vacuum_level_from_the_clean_face's_in_r²SCAN_eV": 0.16}, "lines": [{"line": "Al 2p3/2", "atom": "Al1", "which_is": "Al in C2H6Al, bonded to 2 C, and to 2 O of the surface", "atoms_like_it_with_itself": 1, "bond_lengths_ang": {"C": [1.95, 1.96], "surface O": [1.74, 2.19]}, "height_over_the_clean_face's_outermost_heavy_atom_ang": -0.9, "binding_energy_eV": {"r²SCAN": 79.06, "HSE06": 79.02, "PBEsol": 78.93}, "shifts": [{"from": "free AlMe3's Al bonded to 3 C", "eV": {"r²SCAN": -0.28, "HSE06": -0.29, "PBEsol": -0.39}, "initial-state_part_in_r²SCAN_eV": 0.46, "final-state_part_in_r²SCAN_eV": -0.74}], "in_r²SCAN": {"bader_charge_without_and_with_the_hole_e": [2.35, 2.52], "species'_gain_of_bader_electrons_with_the_hole": 0.24, "correction_for_the_hole's_images_already_included_eV": 2.2}}, {"line": "C 1s", "atom": "C2", "which_is": "C in C2H6Al, bonded to 3 H and Al", "atoms_like_it_with_itself": 2, "bond_lengths_ang": {"H": [1.09, 1.09, 1.1], "Al": [1.95]}, "height_over_the_clean_face's_outermost_heavy_atom_ang": -0.7, "binding_energy_eV": {"r²SCAN": 288.67, "HSE06": 288.7, "PBEsol": 288.73}, "shifts": [{"from": "free AlMe3's C bonded to 3 H and Al", "eV": {"r²SCAN": -0.78, "HSE06": -0.78, "PBEsol": -0.82}, "initial-state_part_in_r²SCAN_eV": 0.02, "final-state_part_in_r²SCAN_eV": -0.8}], "in_r²SCAN": {"bader_charge_without_and_with_the_hole_e": [-0.68, -1.38], "species'_gain_of_bader_electrons_with_the_hole": 0.09, "range_of_the_like_atoms'_initial-state_shifts_from_this_one_eV": [0.0, 0.06], "correction_for_the_hole's_images_already_included_eV": 2.22}}, {"line": "O 1s", "atom": "O3", "which_is": "surface O bonded to 2 Si, and to Al of the species", "atoms_like_it_with_itself": 1, "bond_lengths_ang": {"Si": [1.7, 1.71], "species Al": [2.19]}, "height_over_the_clean_face's_outermost_heavy_atom_ang": -3.0, "binding_energy_eV": {"r²SCAN": 538.88, "HSE06": 538.85, "PBEsol": 538.81}, "shifts": [{"from": "the substrate's own line", "eV": {"r²SCAN": 0.71, "HSE06": 0.69, "PBEsol": 0.64}, "initial-state_part_in_r²SCAN_eV": 1.13, "final-state_part_in_r²SCAN_eV": -0.42}], "in_r²SCAN": {"bader_charge_without_and_with_the_hole_e": [-1.66, -0.96], "correction_for_the_hole's_images_already_included_eV": 2.06}}, {"line": "O 1s", "atom": "O4", "which_is": "surface O bonded to Si, and to Al of the species", "atoms_like_it_with_itself": 1, "bond_lengths_ang": {"Si": [1.59], "species Al": [1.74]}, "height_over_the_clean_face's_outermost_heavy_atom_ang": -0.5, "binding_energy_eV": {"r²SCAN": 536.63, "HSE06": 536.58, "PBEsol": 536.67}, "shifts": [{"from": "the substrate's own line", "eV": {"r²SCAN": -1.53, "HSE06": -1.58, "PBEsol": -1.51}, "initial-state_part_in_r²SCAN_eV": -1.45, "final-state_part_in_r²SCAN_eV": -0.08}], "in_r²SCAN": {"bader_charge_without_and_with_the_hole_e": [-1.62, -0.89], "correction_for_the_hole's_images_already_included_eV": 2.21}}], "agreement_of_the_functionals": {"shifts_whose_sign_they_agree_on": 4, "shifts_whose_sign_they_disagree_on": 0, "their_mean_span": "0.07 eV, or 8% of the shifts' mean size"}, "clean_face's_top_atoms'_binding_energies_in_r²SCAN_eV": ["O bonded to H and Si, 0.3 Å deep: 538.64", "O bonded to 2 Si, 1.6 Å deep: 537.91"], "structure": {"about": "In Å, with z along the outward normal. The atoms with lines are numbered, and the rest of the species and the slab's nearest atoms follow.", "cell_ang": [[12.048, 0.0, 0.0], [-0.184, 12.041, 0.0], [0.0, 0.0, 21.0]], "atoms": ["Al1 0.00 0.00 0.00", "C2 -0.35 -1.91 0.19", "O3 -0.08 0.44 -2.15", "O4 -1.41 0.96 0.38", "H -1.19 -2.27 -0.41", "H -0.62 -2.08 1.24", "H 0.52 -2.54 -0.02", "C 1.75 0.80 0.37", "H 2.39 0.11 0.93", "H 2.29 1.05 -0.55", "H 1.67 1.72 0.95", "Si -2.33 2.12 -0.18", "Si -0.41 -0.84 -3.21", "Si -0.62 2.06 -2.31", "O -2.01 -1.01 -3.14", "O -2.15 2.11 -1.84", "O -1.67 3.59 0.32", "O -0.29 2.48 -3.83", "O -3.91 1.86 0.11", "O 0.01 -0.38 -4.72", "O -3.61 -2.56 -1.65", "O 1.24 -4.58 -1.75", "O 0.35 -2.22 -2.82", "O 0.15 3.19 -1.43", "O -1.27 -4.27 -2.51", "Si 0.27 -3.88 -2.83", "H 4.79 2.40 0.78", "O 2.36 2.94 -3.32", "O -3.37 -4.86 -0.85", "Si -3.37 -1.88 -3.07", "Si 1.18 2.84 -4.43", "O -7.57 -2.59 -0.01", "Si -4.49 -3.64 -0.75"]}, "run_times": ["the ground state of a slab in VASP, in PBEsol and then r²SCAN and then HSE06, with its answer to a field (103 atoms): 575 s on 16 vCPUs (AMD EPYC).", "a core hole of a slab in VASP, in PBEsol and then r²SCAN and then HSE06, 4 runs (103 atoms): 466 to 601 s each on 16 vCPUs (AMD EPYC)."]}